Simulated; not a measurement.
{"formula": "PbZr3O8", "space_group": "I-42m", "property": "Seebeck coefficient against doping and temperature", "of": {"carriers": "electrons"}, "method": {"name": "Boltzmann equation at a constant relaxation time, on r²SCAN's bands with spin–orbit coupling", "program": "The DFT code and BoltzTraP2 26.3.1", "known_error": "In our only tests with gaps over 1 eV in r²SCAN, on three oxides and TiCoSb, whose gaps reach 2.2 eV, it fell short of all 14 measured coefficients, typically by a third."}, "notes": ["BoltzTraP2 interpolated the bands from 85 k-points that symmetry leaves distinct, and misses further points near the edges by about 1 meV.", "Each mass is that of one parabolic band with as many electrons and the same conductivity or Seebeck coefficient.", "The values without an axis are for grains of all orientations side by side.", "While one sign of carrier conducts, the coefficient depends on how the relaxation time changes with energy, and not on its length. The second set of values has scattering in proportion to the density of states, which in doped crystals missed measurements by more, nearly always falling short, and sometimes had the wrong sign.", "Doping only moves the Fermi level in the static crystal's bands, which is crude at 10²¹ per cm³. Phonon drag and polarons are left out, and whether the crystal can be so doped or so heated isn't calculated.", "The remaining notes are on the crystal's structure and ground state.", "The gap in r²SCAN is typically 20 to 30% too narrow, by our tests."], "caution": "Some of these results are doubtful; see the notes after them.", "values": {"net_doping_per_cm3": [1e+18, 1e+19, 1e+20, 1e+21], "seebeck_coefficient_microvolt_per_K": {"300 K": [-486, -291, -121, -36], "600 K": [-585, -388, -202, -78], "900 K": [-653, -455, -264, -119]}, "seebeck_coefficient_with_scattering_by_density_of_states_microvolt_per_K": {"300 K": [-428, -236, -76, 8], "600 K": [-519, -322, -137, -3], "900 K": [-575, -377, -186, -32]}, "seebeck_coefficient_by_axis_microvolt_per_K": {"a": {"300 K": [-489, -294, -124, -44], "600 K": [-593, -396, -211, -94], "900 K": [-668, -470, -280, -136]}, "c": {"300 K": [-481, -286, -114, -10], "600 K": [-567, -370, -180, -21], "900 K": [-614, -416, -222, -42]}}, "conductivity_over_relaxation_time_1e18_per_ohm_m_s": {"300 K": [0.028, 0.27, 2.5, 17], "600 K": [0.024, 0.24, 2.2, 15], "900 K": [0.02, 0.2, 1.9, 14]}, "conductivity_over_relaxation_time_by_axis_1e18_per_ohm_m_s": {"a": {"300 K": [0.027, 0.27, 2.5, 19], "600 K": [0.024, 0.24, 2.3, 18], "900 K": [0.021, 0.21, 2.1, 17]}, "c": {"300 K": [0.029, 0.28, 2.5, 11], "600 K": [0.023, 0.23, 2.1, 9.6], "900 K": [0.017, 0.17, 1.5, 7.7]}}, "fermi_level_above_the_conduction_band_bottom_eV": {"300 K": [-0.08, -0.02, 0.07, 0.28], "600 K": [-0.22, -0.1, 0.04, 0.26], "900 K": [-0.4, -0.22, -0.03, 0.23]}, "conductivity_mass_in_electron_masses": {"300 K": [1.0, 1.0, 1.1, 1.7], "600 K": [1.2, 1.2, 1.3, 1.8], "900 K": [1.4, 1.4, 1.5, 2.0]}, "seebeck_mass_in_electron_masses": {"300 K": [0.95, 0.95, 0.98, 1.2], "600 K": [1.0, 1.0, 1.0, 1.4], "900 K": [1.1, 1.1, 1.2, 1.5]}, "highest_power_factor_over_relaxation_time_1e10_W_per_m_K2_s": {"300 K": 3.7, "600 K": 10, "900 K": 19}, "doping_at_that_power_factor_per_cm3": {"300 K": 8e+19, "600 K": 3e+20, "900 K": 1e+21}, "seebeck_coefficient_at_that_power_factor_microvolt_per_K": {"300 K": -135, "600 K": -133, "900 K": -119}, "gap_of_these_bands_eV": 2.69}, "structure": {"cell": {"a": 5.143, "c": 10.653}, "sites": [["Pb", "2a", 0, 0, 0], ["Zr", "2b", 0, 0, 0.5], ["Zr", "4d", 0, 0.5, 0.25], ["O", "8i", 0.2284, 0.2284, 0.3429], ["O", "8i", 0.2474, 0.2474, 0.0982]], "relaxed_in": "r²SCAN", "starting_structure": "a guess, made by putting other elements into another crystal's structure, and relaxing or resizing it with learned potentials"}, "ground_state": {"method": "r²SCAN", "program": "dft", "energy_above_hull_meV_per_atom": 45, "magnetic_order": "none"}, "notes_on_the_results": {"notes": ["The bands have a gap of 2.69 eV, against a gap of 2.67 eV without spin–orbit coupling.", "Within 0.3 eV of their bottom, the conduction bands have minima at Γ (one valley).", "The highest power factor is sought among the dopings of 10¹⁷ to 10²¹ per cm³ that give the coefficient the carriers' own sign, and leave the Fermi level within 0.5 eV of the gap. At 900 K it is still rising at one of those limits."]}, "run_times": {"this_property": ["r²SCAN+SOC single point with band energies, 2 runs (12 atoms, 75 k-points): 12 s (bands at 34 k-points) and 22 s (bands at 83 k-points) on 16 vCPUs (AMD EPYC).", "BoltzTraP2, band interpolation and Boltzmann transport (12 atoms, 20 bands, 85 irreducible k-points): 7 s on 4 vCPUs (AMD EPYC).", "BoltzTraP2, band interpolation and search for valleys (12 atoms, 20 bands, 85 irreducible k-points): 3 s on 4 vCPUs (AMD EPYC).", "Together these used 9.7 vCPU-minutes."]}}